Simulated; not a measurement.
{"formula": "Ba3Au", "space_group": "Pnma", "property": "orbital make-up of the electronic states", "method": {"name": "r²SCAN, with Löwdin's projections of the states", "program": "our DFT code", "known_error": "In our tests on 61 crystals, our DFT code and VASP agreed within 0.05 eV on a centre and 1 point on a share nine times in ten, but another choice of orbitals often changes a share by 10 to 60% of itself, and typically moves a centre by 0.1 eV, or by 0.3 for an early metal's d and 0.7 for a metal's p."}, "notes": ["Our DFT code projects the states on free atoms' orbitals, made orthogonal by Löwdin's method, and our own script averages over energy, so counts and shares are approximate.", "A shell's centre is the mean energy of the middle 80% of its filled states, over all its element's atoms, and its marks are the means around their 10% and 90% points. Its count includes its share of the bonds, so a formally empty shell has one too.", "Energies are from the Fermi level, and states are counted down to −12 eV, or −17 for Ba 5p. A shell may have gaps between its marks, so its centre is a mean and needn't be a level. Weight in a distant band can pull a mark far out, and the centre too.", "Densities of states are of both spins, and are converged to about 5%, except beside narrow peaks and in dips. Those at the Fermi level are averaged over about 0.1 eV, so beside a steep edge they take in its tail.", "The rest of the states lies in shells that aren't named, such as most elements' outer s, or in no orbital, as between the atoms. Most metals' empty p shells aren't projected on, so their neighbours' counts and shares take in part of that weight.", "The empty d shell of Ba is projected on for the shares, and not for the counts.", "The d shell of Ba is wide enough to take in part of the neighbours' states, so its weight at the Fermi level can be too high.", "These states are calculated without spin–orbit coupling, which would split Au 5d and Ba 5p.", "The remaining notes are on the crystal's structure and ground state.", "r²SCAN can give a metal moments that are too large, or that the real one lacks, and can choose the wrong order."], "values": {"filled_shells": {"Ba 5p": {"electrons_per_atom": 6.0, "centre_eV": -14.52, "lower_mark_eV": -14.7, "upper_mark_eV": -14.4}, "Au 5d": {"electrons_per_atom": 9.8, "centre_eV": -4.57, "lower_mark_eV": -4.7, "upper_mark_eV": -4.5}}, "states_at_the_fermi_level_per_eV_per_atom": 0.87, "mean_states_per_eV_per_atom_in_ranges_from_the_fermi_level": {"−1.5 to 0 eV": 0.8, "−0.3 to 0 eV": 1.04, "0 to 0.3 eV": 0.85, "0 to 1.5 eV": 1.45}, "shares_at_the_fermi_level_percent": {"Ba 5d": 80, "Au 5d": 1, "the rest": 19}, "states_at_the_fermi_level_per_eV_per_atom_of_its_element": {"Ba 5d": 0.92, "Au 5d": 0.027}}, "structure": {"cell": {"a": 8.429, "b": 11.959, "c": 7.693}, "sites": [["Ba", "4c", 0.0352, 0.25, 0.1626], ["Ba", "8d", 0.1573, 0.0746, 0.6881], ["Au", "4c", 0.3712, 0.25, 0.9369]], "relaxed_in": "r²SCAN", "starting_structure": "a calculated one from the Alexandria database"}, "ground_state": {"method": "r²SCAN", "program": "our DFT code", "energy_above_hull_meV_per_atom": 8, "magnetic_order": "ferromagnetic", "kind_of_order_is_decided_in_this_method": false}, "notes_on_the_results": {"notes": ["Within 1.5 eV of the Fermi level the density of states, per eV and atom and averaged over about 0.1 eV, is highest (2.03) at +1.30 eV. Within 1.5 eV of the Fermi level it is lowest (0.59) at −1.05 eV.", "The remaining notes are on the crystal's structure and ground state.", "The crystal lies 8 meV per atom above another structure of this formula, one from our own calculations in space group P6_322."]}, "run_times": {"this_property": ["Our DFT code, r²SCAN single point with density of states, 2 runs (16 atoms, 75 k-points, 432-point k-mesh for the density of states, spin-polarised): 9.8 to 10 min each on 16 vCPUs (AMD EPYC).", "Of these, the runs added for the analysis of the shells (methods run: r²SCAN) used 2.6 vCPU-hours.", "Of these, the runs added for the analysis of the Fermi level (methods run: r²SCAN) used 2.8 vCPU-hours.", "A calculation may also rest on runs that weren't added for it."]}}